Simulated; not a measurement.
{"material": "amorphous SiO₂/largely crystalline HfO₂ with an oxide layer of 75% Ga and 25% Tl", "family": "dipole layers between amorphous silica and largely crystalline hafnia", "design": {"dopant": "Tl", "codopant": "Ga", "share": 75}, "added_cations_1e14_per_cm2": {"Ga": 5.44, "Tl": 1.81}, "method": "Learned potentials made this structure. NEP89 quenched the two films, and PET-MAD relaxed them, and then, with every mass set to 25 u, melted the middle of the stack at 5000 K, held it at 3200 K for 4.5 ps, cooled it to 1400 K in 9 ps and then to 100 K, and relaxed it. r²SCAN at 500 eV (PAW, Γ point, dipole correction) then relaxed it for up to 12 steps, towards 0.12 eV/Å. Atoms tagged 0 stayed where the potentials put them, and those tagged 2 moved as one body. The undoped stacks' and crystalline oxides' values were calculated beforehand in the DFT code, with the same PAW files. A threshold shift is the vacuum step of a blank, which is the same stack with a layer of HfO₂, less this stack's.", "check_against_measurements": "This method missed its check: for six elements, differences between mean shifts were 0.32 V off, where 0.25 was allowed and predicting no change gives 0.44. That supports a large change's direction, and not its size. The other quantities are unchecked. No measured shift was compared for Ga. No measured shift was compared for Tl.", "limits": "There is no silicon channel, gate metal or fixed charge, and the layer was put at the interface by hand. The potentials have no explicit long-range electrostatics. PET-MAD's energies favour large dipoles more than r²SCAN's do, so it probably exaggerates differences between layers. The slab's free faces can set its gap. The melt's height is fixed by an assumed volume for each oxide, which the added thickness mostly repeats.", "note": "This is one small glass. Its step scatters from glass to glass by 0.6 to 1.2 V, depending on the layer, so only the mean of many is a prediction. A state's shares are as the DFT code divides it among the atoms, and another division would give other shares.", "zero_of_the_shifts": "The blank only adds HfO₂ to HfO₂, which should shift nothing, yet its vacuum step lies 0.26 ± 0.05 V from that of the stack with no layer, for an unknown cause. So the zero of these shifts is unsure by about that much, and those from the blank were mostly more negative than the measured ones.", "threshold_shift_of_all_cells_V": {"mean": -0.435, "standard_error": 0.077, "cells": 125, "mean_from_the_stack_with_no_layer": -0.174}, "r2SCAN": {"vacuum_step_hafnia_less_silica_eV": -1.509, "slab_gap_eV": 4.068, "highest_filled_state_shares": {"O": 0.92, "Si": 0.02, "Hf": 0.01, "Ga": 0.02, "Tl": 0.03}, "lowest_empty_state_shares": {"O": 0.39, "Si": 0.0, "Hf": 0.6, "Ga": 0.01, "Tl": 0.01}, "threshold_shift_V": 0.543, "largest_force_left_eV_per_angstrom": 0.08, "dopants": {"Ga": {"effective_coordination_number": 3.79, "oxygen_bond_angstrom": 1.847, "share_of_its_oxygens_on_Si": 0.55, "share_of_its_oxygens_on_Hf": 0.45}, "Tl": {"effective_coordination_number": 4.62, "oxygen_bond_angstrom": 2.827, "share_of_its_oxygens_on_Si": 0.75, "share_of_its_oxygens_on_Hf": 0.25}}, "Si_O_Si_bridges": 41, "oxygens_on_one_Si": 14, "O_O_bonds": 0}, "HSE06_on_that_structure": {"vacuum_step_hafnia_less_silica_eV": -1.612, "slab_gap_eV": 5.111}, "structure_from_the_learned_potentials": {"cell_angstrom": [10.5, 10.5, 29.0], "elements": "O Si Si Si O O O Si O O O O O O O Si O O Si Si O O Si O O Si O O Si O Si O Si O Si O O O Si O O O O O Si Si O O O Si O O O O Si O O Si O O O O O Si O Si O Si Si Si O O O O Hf O O O Hf Hf O Hf O Hf Hf O O Hf O O O O Hf O O O O Hf Hf O O O Hf O O Hf O O O O Hf O Hf Hf O O Hf Hf Hf O O O O O O O O O Hf O O Hf Hf Hf Hf O O O O Hf O O O O Ga Ga Ga O O O O O Ga O O Ga Ga O O O Tl Tl", "tags": "000101011001010100111011011100010111100000010000100101010111101011000101121212111112222212121112122222221121222112121211212212111121221211222111111111111111111111", "positions_angstrom": [[7.743, 0.365, 5.675], [9.655, 6.299, 8.294], [7.18, 1.645, 6.55], [8.236, 7.683, 12.209], [1.966, 5.513, 5.877], [2.704, 3.98, 9.786], [10.245, 7.582, 7.508], [2.003, 9.09, 10.408], [1.213, 10.4, 10.974], [6.762, 8.245, 5.48], [7.498, 1.3, 8.128], [9.456, 0.871, 10.281], [8.402, 5.485, 7.643], [8.065, 0.968, 12.451], [0.429, 5.288, 8.215], [8.312, 1.554, 13.94], [3.124, 0.401, 6.901], [3.268, 7.054, 7.639], [0.031, 6.594, 11.013], [1.751, 3.913, 11.095], [7.06, 6.978, 11.321], [9.973, 4.476, 5.923], [5.534, 6.33, 11.308], [4.741, 6.999, 12.518], [5.882, 6.712, 7.468], [7.156, 7.094, 14.85], [5.152, 10.191, 12.886], [7.126, 10.25, 10.251], [1.796, 0.036, 7.771], [5.55, 1.588, 6.35], [4.544, 6.226, 8.226], [1.068, 7.775, 10.71], [3.195, 3.532, 8.318], [9.393, 6.597, 9.827], [7.735, 4.214, 14.986], [9.799, 1.294, 14.49], [7.226, 5.589, 14.272], [1.057, 1.199, 8.666], [6.973, 10.341, 8.677], [4.412, 6.795, 5.341], [4.245, 4.676, 7.843], [9.366, 8.758, 5.489], [4.045, 2.17, 8.426], [2.685, 4.024, 12.398], [7.913, 9.271, 6.069], [8.308, 4.665, 6.246], [7.144, 5.593, 5.442], [2.264, 9.379, 8.817], [8.094, 3.178, 13.757], [2.872, 6.86, 6.061], [5.365, 10.351, 8.319], [4.851, 6.449, 9.813], [7.734, 9.245, 7.718], [3.38, 8.934, 11.134], [6.051, 6.814, 5.856], [0.827, 2.569, 10.962], [7.751, 3.126, 6.22], [8.411, 0.034, 11.193], [9.546, 6.718, 12.296], [2.788, 0.822, 13.306], [0.714, 5.153, 11.128], [1.903, 3.441, 7.306], [5.675, 4.72, 11.636], [0.908, 4.65, 6.783], [9.094, 4.544, 15.807], [4.314, 1.051, 12.755], [0.64, 10.018, 6.8], [0.274, 8.526, 6.309], [4.538, 0.976, 7.468], [0.558, 1.159, 10.222], [1.712, 7.989, 5.671], [8.867, 9.056, 11.618], [0.755, 9.263, 18.077], [2.132, 5.742, 21.838], [10.206, 2.318, 19.448], [10.106, 2.247, 21.631], [8.024, 7.126, 16.28], [2.133, 9.243, 21.841], [4.991, 2.363, 19.423], [4.694, 5.559, 19.427], [0.485, 1.653, 17.602], [9.884, 5.435, 19.498], [4.566, 10.354, 15.707], [3.599, 9.241, 23.238], [6.263, 0.498, 22.136], [7.378, 2.25, 21.839], [4.851, 5.748, 21.654], [6.263, 7.496, 22.137], [3.29, 9.076, 18.159], [4.894, 0.495, 23.611], [1.311, 10.084, 15.75], [7.709, 3.998, 23.655], [9.975, 9.434, 19.596], [2.573, 7.331, 16.45], [0.836, 3.964, 20.012], [7.376, 9.248, 21.841], [5.893, 9.207, 17.8], [3.599, 2.241, 23.238], [8.856, 2.247, 23.219], [10.148, 7.497, 23.586], [7.708, 0.499, 23.654], [10.104, 5.746, 21.631], [3.598, 5.742, 23.236], [4.85, 9.247, 21.655], [0.421, 7.511, 19.97], [2.117, 0.415, 18.091], [2.451, 7.491, 23.654], [8.201, 8.87, 18.921], [2.451, 3.992, 23.654], [4.894, 7.493, 23.611], [1.019, 0.492, 22.119], [8.12, 6.185, 19.183], [4.35, 8.453, 16.289], [1.019, 3.992, 22.116], [3.048, 6.647, 19.479], [2.45, 0.491, 23.659], [5.58, 1.809, 15.696], [8.856, 5.746, 23.219], [1.756, 7.465, 18.31], [6.005, 1.686, 17.754], [10.149, 3.993, 23.587], [6.013, 4.004, 20.051], [10.146, 0.496, 23.587], [4.894, 3.995, 23.612], [5.802, 7.593, 19.975], [4.852, 2.248, 21.655], [6.098, 0.39, 19.992], [7.148, 1.006, 14.927], [4.765, 9.397, 19.573], [3.009, 1.572, 16.575], [2.134, 2.24, 21.84], [7.034, 7.355, 18.158], [1.018, 7.493, 22.116], [8.855, 9.246, 23.219], [7.427, 0.202, 18.213], [7.378, 5.747, 21.839], [9.025, 3.724, 18.92], [8.762, 0.02, 16.86], [7.709, 7.496, 23.653], [6.263, 3.997, 22.137], [10.104, 9.246, 21.631], [3.844, 3.818, 18.718], [0.94, 0.502, 19.956], [0.049, 7.267, 14.928], [4.42, 3.553, 12.208], [9.747, 6.2, 16.122], [10.247, 0.654, 16.105], [8.854, 0.76, 19.536], [7.741, 8.051, 13.704], [4.469, 1.908, 11.4], [5.294, 6.42, 17.724], [3.613, 0.774, 19.391], [1.513, 8.202, 15.131], [0.232, 6.123, 17.725], [5.698, 7.578, 15.251], [2.846, 0.41, 15.039], [4.127, 8.68, 12.745], [4.806, 2.314, 13.84], [3.13, 8.66, 14.377], [6.504, 3.577, 15.814], [8.081, 3.826, 11.045], [2.235, 3.924, 16.596]]}, "structure_after_r2SCAN": {"cell_angstrom": [10.5, 10.5, 29.0], "elements": "O Si Si Si O O O Si O O O O O O O Si O O Si Si O O Si O O Si O O Si O Si O Si O Si O O O Si O O O O O Si Si O O O Si O O O O Si O O Si O O O O O Si O Si O Si Si Si O O O O Hf O O O Hf Hf O Hf O Hf Hf O O Hf O O O O Hf O O O O Hf Hf O O O Hf O O Hf O O O O Hf O Hf Hf O O Hf Hf Hf O O O O O O O O O Hf O O Hf Hf Hf Hf O O O O Hf O O O O Ga Ga Ga O O O O O Ga O O Ga Ga O O O Tl Tl", "tags": "000101011001010100111011011100010111100000010000100101010111101011000101121212111112222212121112122222221121222112121211212212111121221211222111111111111111111111", "positions_angstrom": [[7.743, 0.365, 5.675], [9.655, 6.299, 8.294], [7.18, 1.645, 6.55], [8.247, 7.644, 12.232], [1.966, 5.513, 5.877], [2.711, 3.97, 9.788], [10.245, 7.582, 7.508], [2.009, 9.074, 10.405], [1.225, 10.384, 10.975], [6.762, 8.245, 5.48], [7.498, 1.3, 8.128], [9.468, 0.84, 10.296], [8.402, 5.485, 7.643], [8.062, 0.931, 12.454], [0.429, 5.288, 8.215], [8.308, 1.466, 13.96], [3.124, 0.401, 6.901], [3.268, 7.054, 7.639], [0.042, 6.575, 11.004], [1.764, 3.894, 11.095], [7.069, 6.935, 11.352], [9.973, 4.476, 5.923], [5.541, 6.284, 11.312], [4.742, 6.946, 12.524], [5.882, 6.712, 7.468], [7.171, 7.006, 14.88], [5.146, 10.133, 12.928], [7.132, 10.232, 10.25], [1.796, 0.036, 7.771], [5.55, 1.588, 6.35], [4.544, 6.226, 8.226], [1.076, 7.752, 10.683], [3.195, 3.532, 8.318], [9.396, 6.589, 9.829], [7.728, 4.12, 15.02], [9.784, 1.17, 14.521], [7.23, 5.5, 14.303], [1.057, 1.199, 8.666], [6.973, 10.341, 8.677], [4.412, 6.795, 5.341], [4.245, 4.676, 7.843], [9.366, 8.758, 5.489], [4.045, 2.17, 8.426], [2.706, 4.0, 12.391], [7.913, 9.271, 6.069], [8.308, 4.665, 6.246], [7.144, 5.593, 5.442], [2.264, 9.379, 8.817], [8.098, 3.09, 13.792], [2.872, 6.86, 6.061], [5.365, 10.351, 8.319], [4.865, 6.432, 9.816], [7.734, 9.245, 7.718], [3.373, 8.907, 11.156], [6.051, 6.814, 5.856], [0.841, 2.551, 10.966], [7.751, 3.126, 6.22], [8.414, 0.002, 11.195], [9.57, 6.694, 12.297], [2.789, 0.768, 13.372], [0.723, 5.133, 11.126], [1.903, 3.441, 7.306], [5.684, 4.671, 11.628], [0.908, 4.65, 6.783], [9.088, 4.428, 15.838], [4.306, 0.996, 12.797], [0.64, 10.018, 6.8], [0.274, 8.526, 6.309], [4.538, 0.976, 7.468], [0.567, 1.142, 10.225], [1.712, 7.989, 5.671], [8.854, 9.028, 11.645], [0.698, 9.079, 18.098], [2.048, 5.548, 21.866], [10.128, 2.133, 19.475], [10.021, 2.053, 21.66], [8.029, 7.011, 16.316], [2.049, 9.048, 21.869], [4.922, 2.184, 19.43], [4.638, 5.386, 19.456], [0.43, 1.486, 17.64], [9.835, 5.247, 19.519], [4.568, 10.246, 15.757], [3.514, 9.047, 23.266], [6.179, 0.304, 22.165], [7.294, 2.055, 21.867], [4.766, 5.553, 21.682], [6.179, 7.302, 22.165], [3.237, 8.92, 18.179], [4.809, 0.301, 23.639], [1.295, 9.953, 15.798], [7.625, 3.804, 23.683], [9.92, 9.244, 19.624], [2.558, 7.189, 16.464], [0.767, 3.768, 20.043], [7.291, 9.054, 21.87], [5.84, 9.027, 17.844], [3.514, 2.047, 23.267], [8.771, 2.052, 23.247], [10.063, 7.303, 23.614], [7.623, 0.305, 23.682], [10.02, 5.552, 21.66], [3.513, 5.547, 23.264], [4.766, 9.053, 21.683], [0.38, 7.327, 19.993], [2.062, 0.244, 18.118], [2.366, 7.297, 23.683], [8.158, 8.696, 18.93], [2.366, 3.797, 23.682], [4.81, 7.299, 23.64], [0.934, 0.298, 22.148], [8.081, 6.009, 19.208], [4.336, 8.339, 16.308], [0.934, 3.797, 22.145], [3.022, 6.524, 19.513], [2.366, 0.297, 23.688], [5.586, 1.713, 15.715], [8.771, 5.551, 23.247], [1.718, 7.299, 18.325], [5.977, 1.53, 17.775], [10.065, 3.799, 23.615], [5.94, 3.814, 20.081], [10.062, 0.302, 23.615], [4.81, 3.801, 23.641], [5.766, 7.405, 20.006], [4.767, 2.054, 21.684], [6.03, 0.201, 20.021], [7.14, 0.908, 14.937], [4.706, 9.207, 19.6], [2.965, 1.432, 16.635], [2.049, 2.046, 21.869], [6.995, 7.172, 18.184], [0.934, 7.298, 22.145], [8.77, 9.052, 23.247], [7.376, 0.027, 18.25], [7.293, 5.553, 21.868], [8.961, 3.546, 18.942], [8.712, -0.114, 16.895], [7.624, 7.302, 23.682], [6.179, 3.803, 22.166], [10.019, 9.052, 21.66], [3.782, 3.652, 18.737], [0.876, 0.313, 19.984], [0.055, 7.139, 14.959], [4.435, 3.496, 12.211], [9.747, 6.075, 16.144], [10.203, 0.503, 16.135], [8.79, 0.571, 19.584], [7.765, 7.972, 13.744], [4.444, 1.84, 11.431], [5.264, 6.232, 17.755], [3.558, 0.595, 19.418], [1.509, 8.087, 15.165], [0.215, 5.943, 17.754], [5.71, 7.481, 15.29], [2.845, 0.294, 15.088], [4.125, 8.623, 12.759], [4.821, 2.257, 13.868], [3.12, 8.582, 14.403], [6.506, 3.477, 15.854], [8.154, 3.808, 11.129], [2.212, 3.781, 16.577]]}, "run_times": ["melt and quench of 2 cells with the learned potential PET-MAD, 64 runs (162 atoms): 3,101 to 7,456 s each on 4 vCPUs (AMD EPYC, Intel Xeon).", "r²SCAN relaxation, 126 runs (162 atoms): 112 to 1,014 s each on 16 vCPUs (AMD EPYC, Intel Xeon).", "HSE06 single point, 4 runs (162 atoms): 435 to 557 s each on 16 vCPUs (AMD EPYC)."]}